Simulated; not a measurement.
{"molecule": "AlH2(NEtMe2)", "what": "The cross section and rate for the ionisation of (ethyldimethylamine)dihydridoaluminium by electrons, with its polarisability, in the gas", "formula": "C4H13AlN", "ligands": {"NEtMe2": "ethyldimethylamine"}, "about": "Each species is calculated as one molecule in vacuum, in its lowest form found. Molecules are chosen to fill series, and some have never been made.", "series": ["The ions of AlH2L (L neutral), in the gas", "The ions of AlHₙ(NEtMe2), in the gas"], "method": {"structure": "The lowest form found of the neutral, a doublet, from starts that the learned potential OrbMol-v2 proposed. It was relaxed in ωB97X-D3(BJ), in PySCF.", "cross_section": "The binary-encounter-Bethe (BEB) model of Kim and Rudd (Phys. Rev. A 50, 3954), a formula with no fitted constant, on the binding and kinetic energies of Hartree–Fock orbitals from PySCF 2.15.1. Those are in def2-TZVP. The level with the largest share (97%) of the orbital that ωB97X-D3(BJ)'s ion lacks is moved to ωB97M-V's vertical ionisation energy, as is any that lies above that, and the others keep Hartree–Fock's energies, which are often too deep. The rates depend strongly on those levels, so they're rougher than the peak. It's the total over all the ions that a collision gives, but leaves out excitation followed by autoionisation. Orbitals of like energies are listed together. Atoms beyond Ne have that basis uncontracted, and SBKJC core potentials, after Huo and Kim (Chem. Phys. Lett. 319, 576). Ionisation from those cores is left out.", "on_G₀W₀'s_levels": "The same sum, on ωB97X-D3(BJ)'s orbitals in that basis, with their binding energies from PySCF's G₀W₀ (density-fitted, by analytic continuation), and with no level moved. Each estimates a band of the photoelectron spectrum, without spin–orbit coupling, though beyond about 20 eV a real band often breaks up into satellites. Levels that DFT puts deeper than 40 eV only keep DFT's energies, and are marked so. A level's make-up is Löwdin's, in the free atoms' orbitals. Each spin has levels of its own, which only roughly stand for the ion's multiplets.", "dipole_and_polarisability": "ωB97M-V without its VV10 term, in PySCF, with all electrons in x2c-TZVPPall and diffuse functions. The polarisability is the electronic part alone, from the dipole in small static fields."}, "checks_against_measurements": ["On 13 measured peak cross sections of main-group molecules (etchants, CO2 and halides of Si, Ga, Ge and Sn), BEB on Hartree–Fock's levels is off by a mean of 1.54 Å² (20.6%), and it misses the limits that were set beforehand (20% in values, 50% in their differences, and 85% of those with the right sign). Its mean signed error is -9.8%, and its largest is 3.71 Å². Its differences between related molecules are 38% off, and 10 of the 11 that are clearly not zero have the right sign. On those 13, BEB on G₀W₀'s levels is off by 22.7%, and misses the limits too. On 7 more (alcohols, oxides of nitrogen and C2H2), which are too few to judge, the two are off by 12.5% and 20.6%, or 16.1% and 19.5% with a rough value for SiMe4.", "The rates, and the cross sections away from the peak, aren't checked.", "On 240 measured photoelectron bands up to 20 eV, of 50 small closed-shell molecules with no metal (matched in order), G₀W₀ is off by a mean of 0.24 eV (1.6%) and at most 1.0 eV, which passes the limit of 3% that was set beforehand. On 58 measured first bands of closed shells, many with heavy atoms, G₀W₀ is off by a mean of 0.15 eV (1.3%) and at most 0.5 eV, which passes the limit of 3% that was set beforehand. Radicals' aren't checked.", "On 16 measured polarisabilities (of hydrides, halides, three metallocenes and OsO4), ωB97M-V is off by a mean of 0.31 Å³ (3.6%), which passes the limit of 6% that was set beforehand, as do its trends. It had no case like this one, so this counts as unchecked."], "vertical_ionisation_energy_eV": {"ωB97M-V": 5.84, "PBE0-D3(BJ)": 6.07, "r²SCAN-D4": 6.14, "B2GP-PLYP-D3(BJ)": 5.95, "CCSD(T)": 5.99}, "Hartree–Fock_orbitals_[binding_eV,kinetic_eV,electrons]": [[6.5, 10.7, 1, "moved to the ionisation energy"], [10.2, 13.0, 1], [10.5, 13.1, 1], [11.6, 27.4, 1], [11.8, 31.2, 1], [13.5, 22.6, 1], [14.0, 26.0, 2], [14.0, 31.5, 1], [14.2, 36.8, 2], [14.5, 31.6, 2], [14.9, 31.0, 2], [15.5, 29.1, 2], [15.9, 28.1, 2], [16.8, 26.8, 2], [17.8, 32.7, 2], [18.5, 29.7, 2], [19.2, 26.2, 2], [22.6, 36.3, 2], [24.8, 37.5, 2], [26.9, 36.6, 2], [28.4, 36.7, 2], [34.8, 46.0, 2], [306.7, 435.9, 8], [425.2, 601.9, 2]], "BEB_cross_section_Å²": {"8 eV": 0.957, "10 eV": 1.66, "12 eV": 2.49, "15 eV": 4.01, "20 eV": 7.49, "30 eV": 12.6, "50 eV": 16.5, "70 eV": 17.1, "100 eV": 16.3, "200 eV": 12.6, "500 eV": 7.24, "1000 eV": 4.36}, "its_peak": {"eV": 68, "Å²": 17.1}, "BEB_rate_coefficient_for_Maxwellian_electrons_m³_per_s": {"kT = 2 eV": {"value": 2.1e-15, "with_the_methods'_highest_and_lowest_ionisation_energies": [1.7e-15, 2.1e-15]}, "kT = 3 eV": {"value": 8.7e-15, "with_the_methods'_highest_and_lowest_ionisation_energies": [7.5e-15, 8.7e-15]}, "kT = 5 eV": {"value": 3.5e-14, "with_the_methods'_highest_and_lowest_ionisation_energies": [3.2e-14, 3.5e-14]}, "kT = 10 eV": {"value": 1.4e-13, "with_the_methods'_highest_and_lowest_ionisation_energies": [1.3e-13, 1.4e-13]}}, "on_G₀W₀'s_levels": {"G₀W₀_levels_[binding_eV,kinetic_eV,electrons,make-up]": [[6.3, 11.2, 1, "67% Al 3p"], [9.8, 13.2, 1, "66% H 1s, 31% Al 3p"], [10.1, 13.3, 1, "67% H 1s, 30% Al 3p"], [10.8, 31.2, 1, "38% H 1s, 36% N 2p"], [10.9, 33.3, 1, "39% N 2p, 36% H 1s"], [12.7, 20.9, 1, "45% H 1s, 26% Al 3s"], [13.2, 22.8, 1, "39% H 1s, 25% Al 3s"], [13.2, 29.6, 2, "46% C 2p, 42% H 1s"], [13.3, 37.1, 2, "61% C 2p, 20% H 1s"], [13.7, 32.3, 2, "53% C 2p, 35% H 1s"], [14.1, 31.6, 2, "58% C 2p, 37% H 1s"], [14.7, 29.8, 2, "58% C 2p, 34% H 1s"], [15.0, 28.8, 2, "62% C 2p, 32% H 1s"], [15.7, 27.1, 2, "62% C 2p, 30% H 1s"], [16.5, 33.8, 2, "50% C 2p, 23% N 2p"], [17.2, 30.5, 2, "52% C 2p, 21% H 1s"], [17.6, 26.2, 2, "46% C 2p, 24% N 2p"], [20.3, 36.9, 2, "32% H 1s, 26% C 2p"], [22.2, 38.5, 2, "38% C 2s, 32% H 1s"], [23.9, 37.7, 2, "46% C 2s, 29% H 1s"], [25.0, 37.6, 2, "55% C 2s, 25% H 1s"], [29.8, 46.7, 2, "43% N 2s, 25% C 2s"], [280.6, 435.5, 8, "99% C 1s", "DFT's"], [394.0, 601.4, 2, "100% N 1s", "DFT's"]], "BEB_cross_section_Å²": {"8 eV": 0.649, "10 eV": 1.3, "12 eV": 2.3, "15 eV": 4.22, "20 eV": 8.3, "30 eV": 14.0, "50 eV": 18.1, "70 eV": 18.7, "100 eV": 17.7, "200 eV": 13.6, "500 eV": 7.81, "1000 eV": 4.69}, "its_peak": {"eV": 66, "Å²": 18.7}, "BEB_rate_coefficient_for_Maxwellian_electrons_m³_per_s": {"kT = 2 eV": 1.7e-15, "kT = 3 eV": 7.9e-15, "kT = 5 eV": 3.6e-14, "kT = 10 eV": 1.5e-13}, "agreement": "Its first level, at 6.25 eV, is 7% above ωB97M-V's vertical ionisation energy. Its peak is 9% above that on Hartree–Fock's levels, and its rate at kT = 3 eV is 9% below theirs."}, "in_ωB97M-V": {"dipole_moment_D": 5.31, "mean_polarisability_Å³": 15.9}, "atoms_in_ωB97X-D3(BJ)_Å": "Al 0.000 0.000 0.000; H 0.791 -1.399 -0.135; H 0.348 0.914 1.284; C -0.681 2.820 -1.781; C 0.754 2.515 -1.381; N 1.104 1.070 -1.398; C 0.914 0.471 -2.732; C 2.518 0.926 -0.994; H -1.392 2.229 -1.181; H -0.885 3.887 -1.601; H -0.874 2.620 -2.845; H 1.461 3.050 -2.043; H 0.935 2.860 -0.353; H 1.508 1.010 -3.492; H 1.234 -0.579 -2.696; H -0.147 0.496 -3.009; H 2.785 -0.138 -0.978; H 3.178 1.465 -1.698; H 2.647 1.336 0.017", "run_times": ["ωB97X-D3(BJ) relaxations of a neutral species, with its vibrations, and its single points in four functionals and with spin–orbit coupling, and its ions at that structure, its Hartree–Fock orbitals and its dipole in small fields, in PySCF (19 atoms): 749 s on 8 vCPUs (AMD EPYC).", "ωB97X-D3(BJ) single points of a neutral and its cation, with the neutral's Hartree–Fock orbitals and G0W0 levels, in PySCF (19 atoms): 143 s on 4 vCPUs (Intel Xeon)."]}